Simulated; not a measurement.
{"reaction": "Mo(O)Et4 → Mo(O)Et3 + Et", "what": "Loss of Et from tetraethyloxomolybdenum as a radical, in the gas", "ligands": {"Et": "ethyl"}, "about": "Each species is calculated as one uncharged molecule in vacuum, in its lowest form found, whatever its form in a real solid, liquid or vapour. Molecules are chosen to fill series, and some have never been made.", "series": ["Loss of X from Mo(O)X4 as a radical, in the gas"], "method": {"program": "The DFT code, in Gaussian basis sets, with all electrons and scalar relativity (X2C).", "structures": "Shapes, conformers and spins were searched with the learned potential OrbMol-v2. The lowest few of each spin were then relaxed in PBE0-D3(BJ), which also gave the harmonic vibrations. That used x2c-TZVPPall on C and H, and the energies' basis on other atoms.", "energies": "Single points on those structures, each with a search for lower electronic states, in x2c-TZVPPall (quadruple zeta from K on) with added diffuse functions, and with no counterpoise correction. Open shells are unrestricted, and so is a singlet where that lowers it. Each species has the spin that is lowest in ωB97M-V, which is the main method. ωB97M(2) is a double hybrid. Its second-order term can fail badly for a partly filled d shell, above all in the first row.", "CCSD(T)": "On restricted Hartree–Fock orbitals, in x2c-TZVPPall, plus MP2's change on going to x2c-QZVPPall with added diffuse functions. Hf to Hg instead have cc-pwCVTZ-PP and cc-pwCVQZ-PP, with core potentials. The valence is correlated, with any shells just under it, and the rest is frozen. It isn't extrapolated to a complete basis.", "thermal_terms": "An ideal gas at 1 bar, of rigid rotors with PBE0-D3(BJ)'s unscaled harmonic vibrations. The entropy of modes under about 100 cm⁻¹ is damped by Grimme's formula. Only one conformer counts, so entropies and free energies of floppy molecules are rough. All the methods share these terms, and the spin–orbit shift.", "charges_and_bond_orders": "Intrinsic charges and spin populations come from the DFT code's own form of intrinsic atomic orbitals, and bond orders are Wiberg–Mayer indices in similar orbitals.", "spin_orbit_coupling": "Its shift is that of self-consistent two-component PBE0, in a triple-zeta basis with spin–orbit core potentials on heavy atoms. A light degenerate radical has its first-order lowering instead, and a free F, Cl or Br atom has its hydride's shift plus that lowering (an atom's from the DFT code's built-in PBE atom)."}, "check_against_measurements": "On 30 measured transition metals' bond enthalpies (nearly all to F, Cl or methyl, and none of them to Zr or Hf), ωB97M-V is off by a mean of 18 kJ/mol (4.8%), and passes the marks that were set beforehand. Its changes between like molecules are 23% off, and 47 of the 49 clear ones have the right sign. The other methods' mean errors are PBE0-D3(BJ) 3.7%, r²SCAN-D4 6.2%, ωB97M(2) 5.3%, CCSD(T) 3.8% on 25. CCSD(T)'s leaves out 1 case with a free Cu atom or opposed spins, withheld by a rule made after this check showed that such values can be far off.", "check_of_the_search": "Of 139 random reactions that were searched again, with 2.5 times the effort and other random starts, 0 of 263 species and 2 of 32 saddles came out over 4 kJ/mol lower. The largest fall in a barrier was 41 kJ/mol (13%). The reaction enthalpies moved by a mean of 0.1 kJ/mol (0.04%). That leaves out 1 whose repeat hadn't ended.", "products_less_reactants": {"enthalpy_at_298_K_kJ_per_mol": {"ωB97M-V": 127.8, "PBE0-D3(BJ)": 127.4, "r²SCAN-D4": 130.4, "ωB97M(2)": 152.6, "CCSD(T)": 151.7}, "agreement": "The 5 values agree on its sign. They span 25 kJ/mol, or 20% of ωB97M-V's.", "its_parts_kJ_per_mol": {"ωB97M-V electronic energy": 143.8, "spin–orbit shift": 0.0, "PBE0-D3(BJ) zero-point energy": -22.8, "heating to 298 K": 6.9}, "PBE0-D3(BJ)_entropy_at_298_K_J_per_mol_K": 229, "ωB97M-V_Gibbs_energy_at_1_bar_kJ_per_mol": {"298 K": 59, "500 K": 14, "700 K": -30}, "D3(BJ)_dispersion's_part_of_PBE0's_value_kJ_per_mol": 19.6}, "the_broken_bond_in_PBE0-D3(BJ)": {"ligand": "Et", "distances_Å": {"Mo–C": 2.193}, "bond_order": 0.73, "relaxed_force_constant_N_per_m": 180, "ligand's_intrinsic_charge_e": -0.26, "ligand's_Bader_charge_e": -0.32, "electronic_energy_to_part_the_unrelaxed_fragments_kJ_per_mol": 254, "their_relaxation_afterwards_kJ_per_mol": {"the rest": -77, "the ligand": -34}}, "ceilings_on_the_rate": {"method": "A rough ceiling, as no path was searched: the equilibrium constant, times the rate at which the two products would rejoin if every collision of hard spheres 5 Å across did so, and at most kT/h. A barrier to rejoining, a change of spin or the need to line up makes the real rate lower, perhaps by powers of ten. It's the forward rate alone, in the high-pressure limit, so a small molecule at a reactor's pressure can be far slower, and a surface far faster. The rates aren't checked against measurements, and an error of 10 kJ/mol changes one 8-fold at 300 °C. The methods share their entropies, whose error can be tenfold too, and isn't in the spread.", "200 °C": {"log10_of_the_rate_per_s": {"ωB97M-V": 7.6, "PBE0-D3(BJ)": 7.7, "r²SCAN-D4": 7.4, "ωB97M(2)": 4.9, "CCSD(T)": 5.0}, "spread_across_methods_in_powers_of_ten": 2.8, "in_ωB97M-V": {"set_by": "the products' parting", "ΔH_kJ_per_mol": 128, "log10_of_the_prefactor_of_exp(−ΔH/RT)_per_s": 21.8}}, "300 °C": {"log10_of_the_rate_per_s": {"ωB97M-V": 10.0, "PBE0-D3(BJ)": 10.0, "r²SCAN-D4": 9.8, "ωB97M(2)": 7.7, "CCSD(T)": 7.8}, "spread_across_methods_in_powers_of_ten": 2.3, "in_ωB97M-V": {"set_by": "the products' parting", "ΔH_kJ_per_mol": 128, "log10_of_the_prefactor_of_exp(−ΔH/RT)_per_s": 21.6}}, "400 °C": {"log10_of_the_rate_per_s": {"ωB97M-V": 11.6, "PBE0-D3(BJ)": 11.7, "r²SCAN-D4": 11.4, "ωB97M(2)": 9.7, "CCSD(T)": 9.8}, "spread_across_methods_in_powers_of_ten": 2.0, "in_ωB97M-V": {"set_by": "the products' parting", "ΔH_kJ_per_mol": 127, "log10_of_the_prefactor_of_exp(−ΔH/RT)_per_s": 21.5}}}, "species": [{"species": "Mo(O)Et4", "name": "tetraethyloxomolybdenum", "formula": "C8H20MoO", "spin": "singlet", "starts_relaxed": {"by the learned potential": 32, "by DFT, until clearly higher": 3}, "in_PBE0-D3(BJ)": {"bonds_to_the_centre": [{"ligand": "O", "count": 1, "distances_Å": {"Mo–O": 1.667}, "bond_order": 1.95, "relaxed_force_constant_N_per_m": 827, "ligand's_intrinsic_charge_e": -0.5}, {"ligand": "Et", "count": 3, "distances_Å": {"Mo–C": 2.122}, "bond_order": 0.88, "relaxed_force_constant_N_per_m": 190, "ligand's_intrinsic_charge_e": -0.16}, {"ligand": "Et", "count": 1, "distances_Å": {"Mo–C": 2.193}, "bond_order": 0.73, "relaxed_force_constant_N_per_m": 180, "ligand's_intrinsic_charge_e": -0.26}], "angles_degrees": {"C–Mo–C": [75, 105, 117, 145], "C–Mo–O": [91, 117, 126]}, "centre's_charge_e": {"intrinsic": 1.39, "Bader": 2.02}, "dipole_moment_D": 2.27, "highest_filled_level_eV": -6.65, "orbital_gap_eV": 4.61, "zero_point_energy_kJ_per_mol": 689.5, "entropy_at_298_K_J_per_mol_K": 515, "strongest_harmonic_infrared_bands_[cm⁻¹,km/mol]": [[464, 68], [1024, 150], [1184, 64], [3034, 132], [3096, 101]], "atoms_Å": "Mo 0.000 0.000 0.000; O -0.810 0.546 -1.351; C -1.909 -2.340 -0.903; C -1.437 -1.536 0.282; H -2.740 -3.001 -0.638; H -2.240 -1.681 -1.707; H -1.109 -2.969 -1.300; H -1.157 -2.171 1.126; H -2.229 -0.843 0.621; C -0.944 2.470 1.656; C -0.117 1.196 1.745; H -1.983 2.255 1.400; H -0.948 3.019 2.602; H -0.559 3.144 0.889; H 0.924 1.414 2.025; H -0.496 0.527 2.531; C 2.127 0.126 -2.322; C 1.869 0.485 -0.880; H 3.071 0.548 -2.680; H 2.185 -0.957 -2.457; H 1.323 0.496 -2.959; H 1.730 1.576 -0.771; H 2.689 0.179 -0.226; C 1.620 -1.743 1.580; C 1.174 -1.848 0.127; H 0.777 -1.731 2.280; H 2.216 -0.844 1.774; H 2.246 -2.593 1.870; H 2.043 -1.888 -0.528; H 0.607 -2.765 -0.024"}}, {"species": "Mo(O)Et3", "name": "triethyloxomolybdenum", "formula": "C6H15MoO", "spin": "doublet", "⟨S²⟩_in_ωB97M-V": 0.756, "starts_relaxed": {"by the learned potential": 32, "by DFT, until clearly higher": 3}, "in_PBE0-D3(BJ)": {"bonds_to_the_centre": [{"ligand": "O", "count": 1, "distances_Å": {"Mo–O": 1.666}, "bond_order": 1.98, "relaxed_force_constant_N_per_m": 837, "ligand's_intrinsic_charge_e": -0.52}, {"ligand": "Et", "count": 2, "distances_Å": {"Mo–C": 2.12}, "bond_order": 0.8, "relaxed_force_constant_N_per_m": 199, "ligand's_intrinsic_charge_e": -0.33}, {"ligand": "Et", "count": 1, "distances_Å": {"Mo–C": 2.098}, "bond_order": 0.9, "relaxed_force_constant_N_per_m": 215, "ligand's_intrinsic_charge_e": -0.21}], "angles_degrees": {"C–Mo–C": [101, 103, 116], "C–Mo–O": [99, 116, 118]}, "centre's_charge_e": {"intrinsic": 1.36, "Bader": 1.93}, "centre's_intrinsic_spin_population": 1.01, "dipole_moment_D": 2.6, "highest_filled_level_eV": -5.72, "orbital_gap_eV": 3.71, "zero_point_energy_kJ_per_mol": 510.9, "entropy_at_298_K_J_per_mol_K": 489, "strongest_harmonic_infrared_bands_[cm⁻¹,km/mol]": [[493, 53], [1032, 214], [3020, 56], [3030, 49], [3108, 41]], "atoms_Å": "Mo 0.000 0.000 0.000; O 0.921 0.900 1.057; C -1.148 0.051 -2.830; C -0.817 0.998 -1.682; H -0.243 -0.354 -3.287; H -1.753 -0.802 -2.502; H -1.718 0.547 -3.622; H -1.730 1.491 -1.314; H -0.145 1.799 -2.003; C 2.592 -0.413 -1.591; C 1.508 -1.180 -0.855; H 3.307 -1.086 -2.074; H 3.150 0.224 -0.903; H 2.175 0.230 -2.369; H 0.928 -1.815 -1.542; H 1.928 -1.837 -0.087; C -2.639 -0.924 0.876; C -1.220 -1.495 0.865; H -2.989 -0.657 -0.127; H -2.715 -0.027 1.497; H -3.363 -1.643 1.272; H -0.882 -1.732 1.877; H -1.172 -2.419 0.276"}}, {"species": "Et", "name": "ethyl radical", "formula": "C2H5", "smiles": "[CH2]C", "spin": "doublet", "⟨S²⟩_in_ωB97M-V": 0.753}], "run_times": ["search over shapes, conformers and spins, with the learned potential OrbMol-v2, 3 runs (7 to 30 atoms): 14 to 279 s each on 4 vCPUs (AMD EPYC, Intel Xeon).", "PBE0-D3(BJ) relaxations and vibrations, in the DFT code (30 atoms): 593 s on 16 vCPUs (AMD EPYC).", "single points in four functionals, with PBE0's charges and bond orders, in the DFT code (30 atoms): 115 s on 16 vCPUs (AMD EPYC).", "PBE0-D3(BJ) relaxations and vibrations, in the DFT code (23 atoms): 783 s on 8 vCPUs (AMD EPYC).", "single points in four functionals, with PBE0's charges and bond orders, in the DFT code (23 atoms): 221 s on 8 vCPUs (AMD EPYC).", "PBE0-D3(BJ) relaxations and vibrations, in the DFT code (7 atoms): 20 s on 4 vCPUs (AMD EPYC).", "single points in four functionals, with PBE0's charges and bond orders, in the DFT code (7 atoms): 19 s on 4 vCPUs (AMD EPYC).", "PBE0 single points without and with spin–orbit coupling, in the DFT code, 2 runs (23 to 30 atoms): 48 to 101 s each on 8 vCPUs (AMD EPYC, Intel Xeon).", "CCSD(T) in a triple-zeta basis, and MP2 in a quadruple-zeta one, in the DFT code (30 atoms): 45 s on one H200.", "CCSD(T) in a triple-zeta basis, and MP2 in a quadruple-zeta one, in the DFT code (23 atoms): 87 s on one H100.", "PBE0 single points without and with spin–orbit coupling, in the DFT code (7 atoms): 6 s on 4 vCPUs (AMD EPYC).", "CCSD(T) in a triple-zeta basis, and MP2 in a quadruple-zeta one, in the DFT code (7 atoms): 9 s on 4 vCPUs (AMD EPYC).", "PBE0-D3(BJ) single points of the two unrelaxed fragments, in the DFT code (23 atoms): 15 s on 8 vCPUs (AMD EPYC)."]}